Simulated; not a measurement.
{"formula": "BiCu3O2(SeO3)2Cl", "space_group": "Pmmn", "property": "relaxed structure and ground state", "method": {"name": "r²SCAN+D3", "program": "dft", "in_general": "The crystal is relaxed with density functional theory in a plane-wave PAW code, using r²SCAN+D3, with spin. That is r²SCAN, a meta-GGA functional, with the D3(BJ) correction for dispersion forces. DFT starts from a learned potential's guess (PET-MAD or PET-OMat) where that lies near the starting structure, and from the starting structure too where the guess goes far. A few collinear magnetic orders are tried wherever a moment survives, and the relaxation keeps the starting symmetry unless such an order lowers it. All this is at 0 K, for perfectly ordered crystals, without zero-point energy, spin–orbit coupling or a Hubbard U. D3 adds an attraction between pairs of atoms, whose strength goes by their elements and their numbers of neighbours. It is used with Becke–Johnson damping and without its three-body term. D4 has one, but its pair terms differ too, since they depend on charges and have other fitted numbers. In the binding between layers, chains or molecules, that difference outweighed the triples in about half of 38 crystals that we compared. For some elements the pairs' strength can change abruptly with the number of neighbours, which put steps of up to 75 meV per atom in the energies of their measured crystals as we scaled the cells. Such steps turned up with Cr, Mn, Fe, Co, Ni, Ge, Mo, Tc, Ru, Pd, In, Sn, W, Re, Tl and Pb, though seldom with some of them.", "caveats": ["r²SCAN binds monovalent Cu in oxides too weakly against divalent Cu and the metal, by about 0.1 eV for each Cu atom in our test against measurement. So it makes Cu₂O unstable against CuO and Cu, though the real one is stable.", "Spin–orbit coupling, which is left out, may narrow or close this gap. In our tests on 266 insulators with bismuth, pooled over methods from PBE and r²SCAN to hybrids and G₀W₀, it took 0.45 eV off the gap in the median, and up to 1.7."]}, "notes": ["r²SCAN binds monovalent Cu in oxides too weakly against divalent Cu and the metal, by about 0.1 eV for each Cu atom in our test against measurement. So it makes Cu₂O unstable against CuO and Cu, though the real one is stable."], "structure": {"origin_choice": 2, "cell": {"a": 6.301, "b": 9.626, "c": 7.2}, "sites": [["Bi", "2a", 0.25, 0.25, 0.2473], ["Cu", "2a", 0.25, 0.25, 0.7929], ["Cu", "4c", 0, 0, 0], ["Se", "4e", 0.25, 0.5565, 0.6062], ["Cl", "2b", 0.25, 0.75, 0.145], ["O", "4e", 0.25, 0.1134, 0.9903], ["O", "4e", 0.25, 0.1182, 0.587], ["O", "8g", 0.0394, 0.5825, 0.7526]], "relaxed_in": "r²SCAN+D3", "starting_structure": "a measured one from the Crystallography Open Database", "before_relaxation": {"space_group": "Pmmn", "origin_choice": 2, "cell": {"a": 6.354, "b": 9.63, "c": 7.22}, "sites": [["Bi", "2a", 0.25, 0.25, 0.2416], ["Cu", "2a", 0.25, 0.25, 0.7922], ["Cu", "4c", 0, 0, 0], ["Se", "4e", 0.25, 0.557, 0.6096], ["Cl", "2b", 0.25, 0.75, 0.1488], ["O", "4e", 0.25, 0.1113, 0.9941], ["O", "4e", 0.25, 0.1173, 0.5872], ["O", "8g", 0.0409, 0.5836, 0.7552]]}}, "values": {"volume_Å3_per_atom": 14.56, "density_g_per_cm3": 5.48, "formation_energy_eV_per_atom": -0.94, "band_gap_eV": 1.06, "least_direct_gap_eV": 1.24, "magnetic_order": "ferromagnetic", "net_spin_moment_μB_per_formula_unit": 3.0, "largest_atomic_spin_moment_μB": 0.68}, "measured": ["Measured at an unlisted temperature: a = 6.354 Å, b = 9.630 Å and c = 7.220 Å (Pring et al., American Mineralogist 75, 1421, 1990; COD 9001309). The relaxed volume is 1.1% smaller. In the measured cell, the relaxed fractional coordinates put every atom within 0.05 Å of its measured place."], "notes_on_the_results": {"notes": ["Relaxed BiCu₃O₂(SeO₃)₂Cl: space group Pmmn, 30 atoms in the primitive cell, 14.56 Å³ per atom, 5.48 g/cm³", "Neighbours: Bi has 8 O (2 at 2.27, 4 at 2.43 and 2 at 2.76 Å). Cu1 and Cu2 have 4 O at 1.92 to 1.97 Å and 2 Cl at 3.06 to 3.18 Å. Se has 3 O (1 at 1.69 and 2 at 1.71 Å) [SeO₃ trigonal pyramid]. Cl has 6 Cu (4 at 3.06 and 2 at 3.18 Å). O1 has 3 Cu (2 at 1.92 and 1 at 1.94 Å) and 1 Bi at 2.27 Å. O2 has 1 Se at 1.69 Å, 1 Cu at 1.95 Å (Se–O–Cu 126°) and 1 Bi at 2.76 Å. O3 has 1 Se at 1.71 Å, 1 Cu at 1.97 Å (Se–O–Cu 127°) and 1 Bi at 2.43 Å. The shortest Cu–Cu distance is 3.15 Å, Cu–Se 3.24 Å and Bi–Cu 3.27 Å.", "The strongest bonds, judged by their lengths, form layers, and the shortest contact between those is Bi–O at 2.76 Å.", "Formation energy: −0.940 eV per atom, from rhombohedral Bi (space group R-3m), fcc Cu (space group Fm-3m), trigonal Se (space group P3_121), Cl₂ molecules and O₂ molecules.", "Magnetism: undecided, since the lowest states are too close to rank with confidence. One has opposed spins and no net moment, and the results here are for another, which is ferromagnetic, with a net moment of 3.00 μB per formula unit (μ₀M = 0.160 T). The moments within atomic spheres, whose radii are about 0.4 of each atom's shortest bond and so grow with it, are Cu1 0.67, Cu2 0.68, O1 0.24, O2 0.05, O3 0.06 μB.", "No state is clearly lower than this one, of those found from 19 collinear starts. On the structure relaxed from parallel spins, rougher runs with fewer k-points give the states these energies in meV per Cu, by the share of pairs that are opposed: none of Cu2–Cu2 at 3.15 Å, none of Cu1–Cu2 at 3.24 Å, all at 6.39 Å and none of Cu1–Cu1 at 6.48 Å, −0.1; parallel, 0; none of Cu2–Cu2 at 3.15 Å, half of Cu1–Cu2 at 3.24 Å, half at 6.39 Å and none of Cu1–Cu1 at 6.48 Å, +3.0; all of Cu2–Cu2 at 3.15 Å, half of Cu1–Cu2 at 3.24 Å, half at 6.39 Å and none of Cu1–Cu1 at 6.48 Å, +12.1. With the full k-points, and relaxed only where that promised a gain, the best other state lies 0.1 meV per Cu lower. That is within these runs' error, and here parallel spins are shown. The gap depends on the order: in r²SCAN+D3 and on the same k-points, the other state, with opposed spins and no net moment, has a gap that is 0.07 eV wider. The list leaves out further states, from +3.1 up.", "Band gap (r²SCAN+D3): 1.06 eV, from the top of the valence bands at Γ in the majority spin to the bottom of the conduction bands at the zone-boundary point k = (0, 0, 0.5) in the other. The least direct gap within one spin is 1.24 eV, at Γ. Spin–orbit coupling, which is left out, may narrow or close this gap. In our tests on 266 insulators with bismuth, pooled over methods from PBE and r²SCAN to hybrids and G₀W₀, it took 0.45 eV off the gap in the median, and up to 1.7. Here k is in the reciprocal axes of the conventional cell."]}, "run_times": {"this_calculation": ["The learned potential PET-MAD, first guess at the structure, which DFT may not use (30 atoms): 13 s on 4 vCPUs (AMD EPYC).", "r²SCAN+D3 single point, 12 runs (30 atoms): from 15 s (18 k-points, light settings) to 68 s (24 k-points, spin-polarised) on 4 vCPUs, summing to 7.3 min.", "r²SCAN+D3 single point, 9 runs (spin-polarised, light settings): from 7 s (30 atoms, 18 k-points) to 49 s (60 atoms, 8 k-points) on 16 vCPUs, summing to 3.3 min.", "r²SCAN+D3 relaxation, 5 runs (spin-polarised): from 24 s (30 atoms, 90 k-points, 2 steps) to 5.2 min (60 atoms, 48 k-points, 2 steps) on 16 vCPUs, summing to 8.0 min.", "r²SCAN+D3 single point with band energies, 2 runs (30 atoms, 96 k-points, spin-polarised): 32 s (bands at 57 k-points) and 34 s (bands at 8 k-points) on 16 vCPUs (AMD EPYC).", "s-dftd3, D3 dispersion energies at several volumes (30 atoms): 1 s on 4 vCPUs (AMD EPYC).", "Together these used 3.8 vCPU-hours."]}}